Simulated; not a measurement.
{"material": "RhSi on GaN(000-1)", "family": "contacts to nitride semiconductors", "design": {"semiconductor": "GaN", "face": "(000-1)", "contact": "RhSi"}, "name": "RhSi on GaN(000-1)", "semiconductor": "GaN", "semiconductor_face": "(000-1)", "contact": "RhSi", "contact_structure": "FeSi type", "contact_space_group": "P2_13", "spin": "none, so any magnetic order is left out", "terminating_element": null, "segregated_element": null, "method": "Periodic cells of alternating semiconductor and contact, each with two interfaces and its own orientation of the contact, which takes the strain. The learned potential PET-MAD chose each cell's endings and arrangement. Our DFT code then relaxed all but the semiconductor's middle in r²SCAN (PAW, 480 eV). A barrier joins r²SCAN's Fermi level to the bulk's HSE06 band edges through the electrostatic potential in that middle, with spin–orbit coupling in the valence edge. It is the named face's, and the interface energy is the mean of that face's and the opposite one's. The interface energy is against the bulk semiconductor and the strained contact, whose strain energy is the learned potential's, at the chemical potentials given, and against the pure element for any added atoms. A relaxation has settled once its forces are under 0.12 eV/Å and the next step promises under 0.03 eV, or once they are under 0.35 eV/Å and two steps have gained under 0.03 eV.", "check_against_measurements": {"summary": "This method failed its comparison with measurements on such contacts. Against published electron barriers of 13 contacts on GaN and AlN, it was 1.16 eV off (root mean square), though studies of n-type and p-type layers differ by more than that among themselves. Within one study, the difference between two contacts was 1.00 eV off, which is worse than the 0.42 eV of predicting none. AlGaN₂, BN, most compounds and interface energies are unchecked. That comparison came before the search was made to favour stoichiometric faces, and a rerun of most of its cases was still worse than predicting none. The calculated gaps of GaN and AlN are 3.15 and 5.61 eV, against a measured 3.43 (Liu et al., MRS Proceedings) and 6.02 (Physical Review B 82, 075208, 2010). So these values are this method's, and aren't known to be a real contact's.", "properties": {}}, "notes": ["with one cell, the barrier is that of the arrangement found, and another search could give a different one", "on this polar face the barrier is rough, as the potential's slope in the semiconductor's middle is followed in a straight line to the face", "every interface is clean and at 0 K; the search lets the outer 3 to 4 Å of each crystal mix, which for a reactive metal can take up most or all of the contact, as that may be only 11 Å thick", "the search is short and can miss the lowest arrangement, and the barriers have no image lowering or band bending", "the k-mesh is shifted to leave out the zone's centre, so states at a band's very edge aren't sampled; a negative barrier means that the Fermi level lies in the band, and its size is rough", "VASP supplied the band edges' small steps from the k-mesh to the true extrema, and the spin–orbit shift", "the search could add or remove outer atoms, so the element that meets the contact needn't be the one that usually ends this face"], "caution": "Some of these results are doubtful; see the notes after them.", "electron_barrier_eV": -0.58, "hole_barrier_eV": 3.74, "hse06_band_gap_eV": 3.15, "interface_energy_J_per_m2": 1.15, "values_are": "means over the cells", "cells_without_a_result": 0, "barrier_standard_error_eV": 0.27, "barrier_standard_error_is": "from the 0.27 eV by which such a contact's cells usually scatter", "chemical_potentials_against_the_elements_eV": {"Ga": -0.65, "N": -0.65, "Rh": -0.81, "Si": -0.81}, "cells": [{"contact_face": "(111)", "contact_strains_percent": [-3.7, -3.7], "area_angstrom2": 35.2, "formula": "Ga35N37Rh15Si17", "electron_barrier_eV": -0.58, "hole_barrier_eV": 3.74, "interface_energy_J_per_m2": 1.15, "rough_electron_barrier_at_the_opposite_face_eV": 1.36, "k_mesh": [6, 6, 1], "largest_force_eV_per_angstrom": 0.154, "relaxation_settled": true, "thickest_mixed_layer_angstrom": 0.4, "contact_atoms": 32, "contact_atoms_over_3.6_angstrom_from_the_semiconductors": 17, "structure_from_the_learned_potential": {"lattice_angstrom": [[6.377, 0.0, 0.0], [3.188, 5.523, 0.0], [-2.147, 0.191, 35.268]], "species": ["Si", "Rh", "Si", "Si", "Si", "Rh", "Rh", "Rh", "Ga", "Ga", "Ga", "Si", "N", "N", "N", "N", "Ga", "Ga", "Ga", "Ga", "N", "N", "N", "N", "Ga", "Ga", "Ga", "Ga", "N", "N", "N", "N", "Ga", "Ga", "Ga", "Ga", "N", "N", "N", "N", "Ga", "Ga", "Ga", "Ga", "N", "N", "N", "N", "Ga", "Ga", "Ga", "Ga", "N", "N", "N", "N", "Ga", "Ga", "Ga", "Ga", "N", "N", "N", "N", "Ga", "Ga", "Ga", "Ga", "N", "N", "N", "N", "Ga", "Ga", "Ga", "Ga", "N", "N", "N", "N", "Si", "Si", "Si", "Si", "N", "Rh", "Rh", "Rh", "Rh", "Si", "Si", "Si", "Si", "Rh", "Rh", "Rh", "Si", "Rh", "Si", "Si", "Si", "Rh", "Rh", "Rh"], "cartesian_positions_angstrom": [[4.09, 0.83, -14.733], [7.298, 2.688, -14.513], [6.687, 0.539, -13.682], [5.728, 4.25, -13.635], [3.078, 3.269, -13.61], [4.994, 2.229, -12.912], [2.495, 0.954, -12.963], [8.034, 4.887, -12.832], [7.992, 2.823, -10.855], [9.495, 5.509, -10.8], [6.435, 5.514, -10.759], [4.796, 2.703, -10.616], [1.561, 0.931, -10.187], [3.325, 3.604, -10.053], [6.27, 3.611, -10.056], [4.782, 1.033, -9.935], [1.585, 0.922, -8.165], [3.208, 3.668, -8.083], [6.368, 3.671, -8.081], [4.783, 0.929, -8.014], [1.598, 2.754, -7.494], [6.357, 5.519, -7.481], [0.013, -0.01, -7.476], [4.788, 2.767, -7.412], [0.007, -0.004, -5.507], [1.597, 2.758, -5.517], [3.181, -0.001, -5.51], [4.785, 2.765, -5.474], [4.782, 0.913, -4.878], [6.385, 3.682, -4.873], [1.593, 0.922, -4.876], [3.183, 3.681, -4.872], [4.783, 0.92, -2.917], [6.377, 3.682, -2.917], [1.594, 0.92, -2.917], [3.188, 3.682, -2.917], [0.0, 0.0, -2.277], [1.594, 2.761, -2.277], [3.188, 0.0, -2.277], [4.783, 2.761, -2.277], [0.0, 0.0, -0.32], [1.594, 2.761, -0.32], [3.188, 0.0, -0.32], [4.783, 2.761, -0.32], [4.783, 0.92, 0.32], [6.377, 3.682, 0.32], [1.594, 0.92, 0.32], [3.188, 3.682, 0.32], [4.783, 0.92, 2.277], [6.377, 3.682, 2.277], [1.594, 0.92, 2.277], [3.188, 3.682, 2.277], [0.0, 0.0, 2.917], [1.594, 2.761, 2.917], [3.188, 0.0, 2.917], [4.783, 2.761, 2.917], [0.002, 0.005, 4.853], [1.596, 2.763, 4.855], [3.19, 0.003, 4.852], [4.781, 2.764, 4.849], [4.783, 0.925, 5.518], [6.373, 3.682, 5.512], [1.597, 0.921, 5.523], [3.19, 3.687, 5.519], [6.365, 3.678, 7.434], [4.782, 0.931, 7.442], [3.193, 3.693, 7.444], [1.602, 0.92, 7.45], [7.968, 2.771, 8.093], [6.389, 5.511, 8.12], [6.373, 0.014, 8.126], [4.774, 2.765, 8.144], [7.96, 2.792, 9.995], [6.363, 0.039, 10.041], [6.426, 5.478, 10.036], [4.763, 2.765, 10.078], [1.642, 0.938, 10.624], [3.162, 3.715, 10.719], [6.364, 3.632, 10.776], [4.772, 0.942, 10.798], [1.769, 0.941, 12.352], [3.009, 3.801, 12.492], [6.428, 3.604, 12.618], [4.72, 0.828, 12.64], [7.865, 4.601, 12.839], [4.675, 4.668, 13.731], [6.602, 1.526, 13.884], [3.054, 2.0, 13.933], [8.417, 4.728, 15.155], [5.115, 2.825, 15.077], [4.135, 5.346, 16.01], [7.777, 2.533, 15.843], [3.603, 0.751, 15.988], [3.555, 3.025, 16.861], [5.832, 1.433, 16.858], [6.107, 4.183, 16.808], [8.344, 4.705, 17.686], [1.967, 1.017, 17.958], [4.146, 1.626, 18.8], [4.57, 4.355, 18.792], [6.742, 2.628, 18.802], [6.74, 4.892, 19.637], [2.596, 3.234, 19.607], [6.08, 0.468, 19.585]]}, "structure_relaxed_in_r2scan": {"lattice_angstrom": [[6.377, 0.0, 0.0], [3.188, 5.523, 0.0], [-1.734, 0.37, 35.498]], "species": ["Si", "Rh", "Si", "Si", "Si", "Rh", "Rh", "Rh", "Ga", "Ga", "Ga", "Si", "N", "N", "N", "N", "Ga", "Ga", "Ga", "Ga", "N", "N", "N", "N", "Ga", "Ga", "Ga", "Ga", "N", "N", "N", "N", "Ga", "Ga", "Ga", "Ga", "N", "N", "N", "N", "Ga", "Ga", "Ga", "Ga", "N", "N", "N", "N", "Ga", "Ga", "Ga", "Ga", "N", "N", "N", "N", "Ga", "Ga", "Ga", "Ga", "N", "N", "N", "N", "Ga", "Ga", "Ga", "Ga", "N", "N", "N", "N", "Ga", "Ga", "Ga", "Ga", "N", "N", "N", "N", "Si", "Si", "Si", "Si", "N", "Rh", "Rh", "Rh", "Rh", "Si", "Si", "Si", "Si", "Rh", "Rh", "Rh", "Si", "Rh", "Si", "Si", "Si", "Rh", "Rh", "Rh"], "cartesian_positions_angstrom": [[4.028, 0.663, -14.769], [7.228, 2.521, -14.584], [6.573, 0.38, -13.755], [5.688, 4.081, -13.659], [3.004, 3.072, -13.658], [4.915, 2.085, -12.919], [2.392, 0.758, -13.017], [7.987, 4.69, -12.81], [7.986, 2.85, -10.851], [9.478, 5.505, -10.834], [6.436, 5.52, -10.789], [4.788, 2.706, -10.652], [1.55, 0.946, -10.196], [3.334, 3.607, -10.042], [6.255, 3.618, -10.038], [4.772, 1.03, -9.936], [1.581, 0.924, -8.196], [3.212, 3.667, -8.097], [6.358, 3.67, -8.094], [4.778, 0.927, -8.033], [1.596, 2.755, -7.485], [6.349, 5.52, -7.469], [0.013, -0.008, -7.466], [4.785, 2.762, -7.396], [0.01, -0.002, -5.518], [1.597, 2.757, -5.528], [3.178, -0.0, -5.52], [4.786, 2.764, -5.478], [4.783, 0.911, -4.863], [6.387, 3.684, -4.859], [1.594, 0.924, -4.861], [3.184, 3.683, -4.858], [4.783, 0.92, -2.917], [6.377, 3.682, -2.917], [1.594, 0.92, -2.917], [3.188, 3.682, -2.917], [0.0, 0.0, -2.277], [1.594, 2.761, -2.277], [3.188, 0.0, -2.277], [4.783, 2.761, -2.277], [0.0, 0.0, -0.32], [1.594, 2.761, -0.32], [3.188, 0.0, -0.32], [4.783, 2.761, -0.32], [4.783, 0.92, 0.32], [6.377, 3.682, 0.32], [1.594, 0.92, 0.32], [3.188, 3.682, 0.32], [4.783, 0.92, 2.277], [6.377, 3.682, 2.277], [1.594, 0.92, 2.277], [3.188, 3.682, 2.277], [0.0, 0.0, 2.917], [1.594, 2.761, 2.917], [3.188, 0.0, 2.917], [4.783, 2.761, 2.917], [0.005, 0.0, 4.862], [1.599, 2.761, 4.864], [3.192, -0.001, 4.861], [4.784, 2.759, 4.859], [4.786, 0.919, 5.512], [6.377, 3.68, 5.505], [1.6, 0.919, 5.513], [3.195, 3.683, 5.512], [6.366, 3.671, 7.445], [4.785, 0.916, 7.456], [3.196, 3.683, 7.455], [1.598, 0.917, 7.457], [7.97, 2.767, 8.077], [6.381, 5.508, 8.099], [6.381, 0.002, 8.114], [4.779, 2.75, 8.121], [7.968, 2.796, 10.005], [6.388, 0.008, 10.063], [6.392, 5.48, 10.039], [4.768, 2.737, 10.08], [1.634, 0.957, 10.636], [3.185, 3.687, 10.695], [6.357, 3.641, 10.717], [4.773, 0.895, 10.739], [1.716, 1.041, 12.412], [3.07, 3.712, 12.533], [6.41, 3.645, 12.591], [4.738, 0.744, 12.581], [7.916, 4.532, 12.796], [4.71, 4.75, 13.732], [6.413, 1.637, 13.826], [3.22, 1.858, 13.917], [8.696, 4.631, 15.329], [5.391, 3.114, 15.294], [4.479, 5.327, 16.107], [8.117, 2.455, 15.995], [3.872, 0.758, 16.019], [3.878, 3.068, 17.086], [6.12, 1.424, 16.884], [6.466, 4.179, 17.091], [8.674, 4.729, 17.875], [2.276, 1.043, 18.081], [4.464, 1.633, 18.929], [4.9, 4.39, 18.994], [7.09, 2.628, 18.936], [7.085, 4.912, 19.86], [2.929, 3.253, 19.826], [6.405, 0.49, 19.749]]}}], "notes_on_the_results": {"known_limit": "This design's search didn't favour stoichiometric faces.", "notes": ["the chemical potentials given are in the middle of the range that the two crystals allow; the search could add or remove atoms at those, as if from a reservoir, and the interface energy includes what that gained; had the two crystals been their only source, with pure elements left over, the same cells would give about 1.8 J/m², or less if those elements reacted in turn", "at electron barriers under 0.29 eV the Fermi level is inside r²SCAN's own conduction band, whose electrons may hold the barrier up"]}, "run_times": ["structure search with the learned potential PET-MAD (104 atoms): 566 s on 16 vCPUs (AMD EPYC).", "r²SCAN relaxation in our DFT code (104 atoms): 133 s on 16 vCPUs (AMD EPYC).", "r²SCAN single point in our DFT code (104 atoms): 376 s on 16 vCPUs (AMD EPYC)."]}